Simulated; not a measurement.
{"formula": "Na3Y2ScO6", "space_group": "C2/m", "property": "relaxed structure and formation energy", "method": {"name": "r²SCAN", "program": "dft", "known_error": "On oxides and halides in our tests, it missed measured formation enthalpies by 0.07 eV per atom and volumes by 1% on average. Its competing phases and elements may have used any of our builds. Put on one zero, their energies agreed within 0.13 meV per atom in nine of ten, but about one magnetic run in fifty ended in another state."}, "notes": ["A learned potential took the relaxation's first steps, and DFT finished it. No distortion of lower symmetry was looked for, except any that an order of spins or orbitals brings, so the crystal may be unstable against one.", "The hull is built from a list of measured and predicted phases of these elements, in the same method. Most of those were relaxed by a learned potential and then loosely by DFT, which in a few left the potential's cell as it was.", "In our tests the cohesive energies of 22 transition metals missed by 0.4 eV per atom on average, and a compound carries its elements' errors in proportion.", "A label such as Na1 counts that element's sites, in the structure's order.", "Our list of phases has no other structure of this formula, so none was compared.", "The gap in r²SCAN is typically 20 to 30% too narrow, by our tests."], "values": {"formation_energy_eV_per_atom": -3.053, "energy_above_hull_meV_per_atom": 20, "cohesive_energy_eV_per_atom": 5.76, "band_gap_eV": 4.91, "gap_is_direct": false, "least_direct_gap_eV": 5.0, "density_g_per_cm3": 4.1, "volume_Å3_per_atom": 13.07, "magnetic_order": "none", "dimensions_of_bonding": 3, "is_polar": false, "nearest_neighbours_Å": {"Sc–O": 2.16, "Y–O": 2.27, "Na–O": 2.42}, "neighbours": {"Na1": "6 O (4 at 2.46 and 2 at 2.56 Å) [NaO₆ octahedron, angles 80 to 100°]", "Na2": "6 O (2 at 2.42, 2 at 2.45 and 2 at 2.60 Å) [NaO₆ octahedron, angles 81 to 98°]", "Y": "6 O (4 at 2.27 and 2 at 2.28 Å) [YO₆ octahedron, angles 80 to 97°]", "Sc": "6 O at 2.16 Å [ScO₆ octahedron, angles 85 to 95°]", "O1": "1 Sc at 2.16 Å, 2 Y at 2.27 Å and 3 Na (2 at 2.42 and 1 at 2.56 Å)", "O2": "1 Sc at 2.16 Å, 2 Y at 2.27 and 2.28 Å and 3 Na (1 at 2.45, 1 at 2.46 and 1 at 2.60 Å)"}, "shortest_distances_of_other_pairs_Å": {"Na–Na": 3.19, "Na–Sc": 3.31, "Y–Y": 3.32, "Y–Sc": 3.32, "Na–Y": 3.34}, "lowest_mixture_of_other_formulas": [{"formula": "NaYO2", "space_group": "C2/c", "share_of_atoms": 0.667, "formation_energy_eV_per_atom": -3.053, "structure_is_from": "the Materials Project"}, {"formula": "NaScO2", "space_group": "R-3m", "share_of_atoms": 0.333, "formation_energy_eV_per_atom": -3.114, "structure_is_from": "the Materials Project"}], "energy_above_that_mixture_meV_per_atom": 20}, "structure": {"cell": {"a": 5.753, "b": 9.974, "c": 5.79, "beta": 109.2}, "sites": [["Na", "2a", 0, 0, 0], ["Na", "4g", 0, 0.3399, 0], ["Y", "4h", 0, 0.1669, 0.5], ["Sc", "2d", 0, 0.5, 0.5], ["O", "4i", 0.2507, 0, 0.7081], ["O", "8j", 0.2287, 0.3409, 0.7104]], "relaxed_in": "r²SCAN", "before_relaxation": {"source": "a calculated one from the Alexandria database", "space_group": "C2/m", "cell": {"a": 5.805, "b": 10.064, "c": 5.88, "beta": 109.07}, "sites": [["Na", "2a", 0, 0, 0], ["Na", "4g", 0, 0.3401, 0], ["Y", "4h", 0, 0.167, 0.5], ["Sc", "2d", 0, 0.5, 0.5], ["O", "4i", 0.2504, 0, 0.707], ["O", "8j", 0.2283, 0.341, 0.7091]]}}, "notes_on_the_results": {"notes": ["Through its 6 O, each Na shares edges with 6 Na, 4 Y and 2 Sc, and corners with 4 Y and 2 Sc. Through its 6 O, Y shares edges with 6 Na, 3 Y and 3 Sc, and corners with 6 Na. Through its 6 O, Sc shares edges with 6 Na and 6 Y, and corners with 6 Na.", "The formation energy is relative to bcc Na, hcp Y (ferromagnetic in r²SCAN, unlike the real metal; the moments lower that metal by about 40 meV per Y atom), hcp Sc (ferromagnetic in r²SCAN, unlike the real metal; the moments lower that metal by about 40 meV per Sc atom) and O₂ molecules.", "No moments survive from a start with parallel spins.", "The band gap is indirect, from Γ to the zone-boundary point k = (0, 1, 0). The least direct gap lies at a point near k = (0, 0.9, 0). Here k is in the reciprocal axes of the conventional cell."]}, "run_times": {"relaxation_and_ground_state": ["The learned potential PET-MAD, first guess at the structure, which DFT may not use (12 atoms): 7 s on 4 vCPUs (AMD EPYC).", "r²SCAN single point, 2 runs (12 atoms): 18 s (4×4×4 k-mesh, spin-polarised) and 20 s (294 k-points) on 4 vCPUs (Intel Xeon).", "r²SCAN relaxation (12 atoms, 4×4×4 k-mesh, 5 steps): 14 s on 4 vCPUs (Intel Xeon).", "r²SCAN single point with band energies (12 atoms, 4×4×4 k-mesh, bands at 137 k-points): 14 s on 16 vCPUs (Intel Xeon).", "r²SCAN single point with band energies, 2 runs (12 atoms, 4×4×4 k-mesh): 10 s (bands at 20 k-points) and 14 s (bands at 48 k-points) on 4 vCPUs (Intel Xeon).", "Together these used 9.3 vCPU-minutes."]}}